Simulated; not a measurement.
{"formula": "Cs3BiCl6", "space_group": "C2/c", "property": "electric field gradients and quadrupole couplings", "method": {"name": "r²SCAN+rVV10", "program": "dft", "known_error": "In our tests on 74 crystals, 83 quadrupole couplings of various elements lay typically 10% from the measured ones, and within 25% four times in five, though small ones can be far off."}, "notes": ["The gradients are for atoms at rest. Vzz is the tensor's principal value of largest size. A coupling is the size of eQVzz/h, for the isotope's tabulated quadrupole moment Q (Stone, IAEA, INDC(NDS)-0833, 2021, and for Bi arXiv:2503.19488). A site's number counts its element's sites in the structure's order. The gradients are calculated with harder PAW data than usual, which can change the gradients at elements other than Bi by about a tenth.", "Spin–orbit coupling is left out, which can move the gradients at and beside Bi. In our tests it moved some heavy elements' by next to nothing, and Bi's in Bi₂Se₃ by over half.", "The remaining notes are on the crystal's structure and ground state.", "Without spin–orbit coupling, the gap in r²SCAN+rVV10 of a compound of Pb, Bi or Po can be far wider than the real one, as it is in PbTe and Bi₂Te₃.", "With spin–orbit coupling a gap in r²SCAN+rVV10 is usually too narrow, so it needn't be nearer the real one than the gap without."], "caution": "The crystal's structure or ground state is in some doubt; see the notes after the results.", "values": {"sites": {"Cs1": {"Vzz_1e21_V_per_m2": 3.11, "asymmetry": 0.51, "isotope": "133Cs", "quadrupole_coupling_size_MHz": 0.258, "highest_NQR_line_MHz": 0.054}, "Cs2": {"Vzz_1e21_V_per_m2": 4.36, "asymmetry": 0.58, "isotope": "133Cs", "quadrupole_coupling_size_MHz": 0.362, "highest_NQR_line_MHz": 0.075}, "Cs3": {"Vzz_1e21_V_per_m2": 3.99, "asymmetry": 0.76, "isotope": "133Cs", "quadrupole_coupling_size_MHz": 0.331, "highest_NQR_line_MHz": 0.067}, "Bi1": {"Vzz_1e21_V_per_m2": -5.3, "asymmetry": 0.2, "Vzz_axis": "at 26° to its shortest bond (to Cl)", "isotope": "209Bi", "quadrupole_coupling_size_MHz": 54.1, "highest_NQR_line_MHz": 8.99}, "Bi2": {"Vzz_1e21_V_per_m2": -8.34, "asymmetry": 0.13, "Vzz_axis": "towards a neighbouring Cl", "isotope": "209Bi", "quadrupole_coupling_size_MHz": 85.1, "highest_NQR_line_MHz": 14.2}, "Cl1": {"Vzz_1e21_V_per_m2": 8.28, "asymmetry": 0.2, "isotope": "35Cl", "quadrupole_coupling_size_MHz": 16.4, "highest_NQR_line_MHz": 8.24}, "Cl2": {"Vzz_1e21_V_per_m2": 8.59, "asymmetry": 0.06, "isotope": "35Cl", "quadrupole_coupling_size_MHz": 17.0, "highest_NQR_line_MHz": 8.49}, "Cl3": {"Vzz_1e21_V_per_m2": 8.56, "asymmetry": 0.03, "isotope": "35Cl", "quadrupole_coupling_size_MHz": 16.9, "highest_NQR_line_MHz": 8.45}, "Cl4": {"Vzz_1e21_V_per_m2": 8.36, "asymmetry": 0.17, "isotope": "35Cl", "quadrupole_coupling_size_MHz": 16.5, "highest_NQR_line_MHz": 8.3}, "Cl5": {"Vzz_1e21_V_per_m2": 8.35, "asymmetry": 0.14, "isotope": "35Cl", "quadrupole_coupling_size_MHz": 16.5, "highest_NQR_line_MHz": 8.28}, "Cl6": {"Vzz_1e21_V_per_m2": 8.05, "asymmetry": 0.05, "isotope": "35Cl", "quadrupole_coupling_size_MHz": 15.9, "highest_NQR_line_MHz": 7.95}}}, "structure": {"cell": {"a": 27.049, "b": 8.132, "c": 12.932, "beta": 99.4}, "sites": [["Cs", "8f", 0.0504, 0.2429, 0.9309], ["Cs", "8f", 0.1551, 0.1837, 0.6456], ["Cs", "8f", 0.1596, 0.3175, 0.2966], ["Bi", "4c", 0.25, 0.25, 0], ["Bi", "4e", 0, 0.2836, 0.25], ["Cl", "8f", 0.0567, 0.0459, 0.1804], ["Cl", "8f", 0.0587, 0.2734, 0.4393], ["Cl", "8f", 0.0572, 0.4683, 0.6891], ["Cl", "8f", 0.1728, 0.0488, 0.9186], ["Cl", "8f", 0.1746, 0.4539, 0.033], ["Cl", "8f", 0.2498, 0.11, 0.1913]], "relaxed_in": "r²SCAN+rVV10", "starting_structure": "a measured one from the Crystallography Open Database"}, "ground_state": {"method": "r²SCAN+rVV10", "program": "dft", "energy_above_hull_meV_per_atom": 0, "magnetic_order": "none"}, "notes_on_the_results": {"notes": ["By Löwdin's projections, Bi1's p orbital along the axis of Vzz holds 0.61 electrons, and the two across it 0.60 each on average; Bi2's p orbital along the axis of Vzz holds 0.62 electrons, and the two across it 0.60 each on average. These counts move charge from anions to cations, so they compare only between sites with like neighbours, and to about 0.03 electron. In our tests an imbalance of under 0.2 electron followed the gradient poorly.", "The remaining notes are on the crystal's structure and ground state.", "The ground state's band edges weren't searched for again with spin–orbit coupling, so its gap with that may be too wide."]}, "run_times": {"this_property": ["r²SCAN+rVV10 single point with electric field gradients (40 atoms, 36 k-points, 800 eV cutoff): 2.1 min on 16 vCPUs (AMD EPYC).", "r²SCAN+rVV10 single point (40 atoms, 36 k-points): 52 s on 16 vCPUs (AMD EPYC).", "Together these used 48 vCPU-minutes."]}}